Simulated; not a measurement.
{"subject": "Diffusion of one Cr adatom on θ-TaN(0001), with a full layer of NH in the places of the next N", "series": ["Adatoms on θ-TaN(0001), with a full layer of NH in the places of the next N, in which the adatom changes"], "substrate": "The cell has Ta₄₈H₁₂N₄₈ and one adatom, in 10.15 × 10.15 Å at 120°, and is 26.4 Å high. The slab was cut from the bulk crystal, with 7 atomic layers, and Ta outermost on both sides before its top was covered. The lowest 3 are held at the bulk's places. Its lattice constants are r²SCAN+rVV10's. θ-TaN has the structure of WC, and isn't the usual hexagonal phase, ε. Barrier films are mostly cubic or amorphous. The full, ordered layer is an idealised ending. The clean slab was relaxed in each semilocal method, also from one random shake, which found nothing lower by over 0.02 eV.", "method": {"rev-vdW-DF2": "Plane-wave PAW in the DFT code, with a cutoff of 510 eV (the middle of a smooth one), 3 × 3 k-points centred on Γ, Gaussian smearing of 0.15 eV extrapolated to zero, and a dipole correction. Spin is collinear, with a free moment. Each site and saddle is converged to 0.03 eV/Å on DFT's own forces, and each saddle's DFT curvature along its path is negative or nearly zero, unless a doubt says otherwise. Forces had an SCF tolerance of 1e-6 eV an atom, which is looser than the default. Each energy had the default, and the program's search for lower electronic states. In a magnetic slab that search keeps the order of the slab's moments.", "r²SCAN+rVV10": "Converged in the same way in the same cell, with a cutoff of 510 eV. Its points began at rev-vdW-DF2's, and it had no search of its own for other sites or paths.", "RPBE": "Converged in the same way in the same cell, with a cutoff of 510 eV. Its points began at rev-vdW-DF2's, and it had no search of its own for other sites or paths.", "search": "The learned potential PET-OMat-S v1.0.0, corrected to this case's 18 rev-vdW-DF2 points, proposed the structures. From 6 unlike places it found 3 sites and traced 1 path between sites. Exchange with the surface's atoms isn't covered. Every energy here is DFT's, but which sites a saddle joins, and the stability of each point in other directions, rest on that corrected potential. Two uncorrected potentials also relaxed starts on and between the surface's caps, and gave no new low site.", "left_out": "The energies have no zero-point or thermal part, and no spin–orbit coupling. The cell is neutral, and the surface has no defects but those named."}, "known_errors": ["Against 87 measured barriers on flat faces, mostly of metals, r²SCAN+rVV10's median error is 26% (0.08 eV), more often too high than too low, which misses our mark of 20%. Between cases that share an adatom or a substrate and differ by over 0.1 eV, it has the right order in 169 of 186 pairs, with a mean error of 47% of the mean difference. The measurements have errors too, and those of different laboratories sometimes differ severalfold. Only 9 of them aren't on metals (Ge(001), Si(001), TiO2(110), graphene), and there the median error is 31% (0.09 eV), or 26% in PBEsol.", "Against 26 measured adsorption energies of metal atoms, nearly all on metals, r²SCAN+rVV10's median error is 26% (0.53 eV; always guessing the measured median gives 15%), and it binds too strongly in 21. That misses our mark of 10%.", "A harder search from other starts, begun on another potential, was made for 19 random cases of this sort (4 slower ones, on the less symmetric faces above all, had not ended, and may do worse). It changed 1 of 18 barriers by over 0.03 eV (+0.12 eV), and 3 more had a value in only one of the searches. Rearranged structures are only met by chance, and it met one over 0.1 eV below the usual search's lowest in 4 of those cases. In one its lowest site was 0.1 eV (3%) lower.", "Thicker or wider slabs of this sort weren't tried with an adatom."], "meanings": "An adsorption energy is from the clean slab and the free atom, and is negative where the atom binds. A barrier for hopping is the highest saddle on the lowest route that was found from the adatom's lowest site to a copy of it, less that site's energy. A structure counts as rearranged, and not as a site, if an atom of the slab has left its place, or if the adatom lies over 2 Å below where it would touch the slab from above (by covalent radii). Hydrogen isn't counted in that height, and at a site the hydrogens may have turned, and one may have left its atom, by up to 4.2 Å.", "doubts": ["Some of these results are doubtful; see the notes after them."], "energies_eV": {"barrier for hopping, in the easiest direction": {"rev-vdW-DF2": 1.285, "r²SCAN+rVV10": 1.035, "RPBE": 1.134}, "adsorption energy at the search's lowest site, which is only metastable": {"rev-vdW-DF2": -2.672, "r²SCAN+rVV10": -2.419, "RPBE": -1.842}, "adsorption energy in a structure with a surface bond to H opened": {"rev-vdW-DF2": -3.319, "r²SCAN+rVV10": -2.909, "RPBE": -2.532}}, "agreement_between_methods": ["The barrier for hopping spans 0.250 eV among these 3 methods, or 22% of their mean size.", "The adsorption energy spans 0.830 eV among these 3 methods, or 36% of their mean size.", "The adsorption energy in a structure with a surface bond to H opened spans 0.787 eV among these 3 methods, or 27% of their mean size.", "They agree on the sign of each energy that more than one of them gives."], "rates_per_second": {"about": "At 25, 100, 250 and 400 °C, for crossing one copy of that saddle from the site that its barrier counts from, by transition-state theory with no tunnelling or recrossing. The prefactors haven't been checked against measurements, and an error of 0.1 eV in a barrier changes a rate 49-fold at 25 °C and 5.6-fold at 400 °C.", "hopping, in the easiest direction": {"prefactor": "6.2e12, 7.8e12, 1.1e13, 1.4e13 (assumed to be kT/h, so these rates may be tenfold off or more)", "rev-vdW-DF2": "1.2e-9, 3.4e-5, 4.6e0, 3.4e3", "r²SCAN+rVV10": "2.0e-5, 8.2e-2, 1.2e3, 2.5e5", "RPBE": "4.2e-7, 3.8e-3, 1.3e2, 4.5e4", "fastest_over_slowest": "1.7e4, 2.4e3, 2.6e2, 74"}}, "routes_in_rev-vdW-DF2": {"barrier for hopping, in the easiest direction": "Routes of this height span the whole plane. On the corrected potential one of them has 1 move, of 2.9 Å, and advances by (0.0, -2.9) Å."}, "sites_and_saddles_in_rev-vdW-DF2": {"lowest site": {"nearest_neighbours_A": "3 N at 1.88, 3 H at 2.44, 3 Ta at 2.76", "height_over_the_clean_slab's_outermost_atom_A": -0.09, "most_displaced_atom_of_the_slab": "H, by 0.76 Å", "adatom's_Bader_charge_e": 1.02, "adatom's_Hirshfeld_moment_muB": 2.72, "cell's_moment_muB": 2.83, "change_in_the_work_function_eV": -0.2, "atoms_around_the_adatom_A": "Cr 0.00 0.00 0.00; N 1.71 0.00 -0.77; N -0.86 1.48 -0.77; N -0.85 -1.48 -0.77; H 2.44 0.00 -0.04; H -1.22 -2.12 -0.04; H -1.22 2.12 -0.04; Ta 0.86 1.49 -2.15; Ta -1.73 0.00 -2.15; Ta 0.86 -1.49 -2.15; H 1.71 2.96 0.11; H 1.71 -2.96 0.11; H -3.42 0.00 0.11; N 1.71 2.95 -0.91; N 1.71 -2.96 -0.91; N -3.41 0.00 -0.91; N -0.84 -1.46 -3.63; N 1.69 0.00 -3.63; N -0.84 1.46 -3.63; Ta 3.40 0.00 -2.18; Ta -1.70 2.95 -2.18; Ta -1.70 -2.95 -2.18"}, "saddle of the hop": {"energy_over_the_lowest_site_eV": 1.285, "nearest_neighbours_A": "2 N at 2.09, 2 H at 2.27, 1 H at 2.33, 1 N at 2.36, 1 Ta at 2.68", "height_over_the_clean_slab's_outermost_atom_A": 0.41, "most_displaced_atom_of_the_slab": "H, by 0.63 Å", "adatom's_Bader_charge_e": 0.74, "adatom's_Hirshfeld_moment_muB": 4.25, "cell's_moment_muB": 4.3, "change_in_the_work_function_eV": 0.02, "adatom's_rough_share_of_the_motion_along_the_path": 0.5, "atoms_around_the_adatom_A": "Cr 0.00 0.00 0.00; N 0.95 -1.31 -1.33; N -1.61 0.17 -1.33; H -2.19 0.32 -0.49; H 1.38 -1.73 -0.49; H 1.15 1.99 -0.41; N 0.96 1.66 -1.37; Ta 0.11 0.19 -2.68; H -1.59 -2.76 -0.41; N -1.60 -2.76 -1.43; H 3.52 0.19 -0.41; H -1.60 3.14 -0.41; N 3.50 0.19 -1.43; N -1.59 3.13 -1.43; Ta 0.09 -2.74 -2.67; Ta -2.42 -1.29 -2.67; Ta 2.65 -1.26 -2.68; Ta -2.42 1.66 -2.68; Ta 2.65 1.64 -2.67; Ta 0.10 3.11 -2.67"}, "other site 1": {"energy_over_the_lowest_site_eV": 1.28, "nearest_neighbours_A": "1 N at 2.15, 2 N at 2.16, 3 H at 2.27, 1 Ta at 2.65", "height_over_the_clean_slab's_outermost_atom_A": 0.39, "most_displaced_atom_of_the_slab": "H, by 0.54 Å", "adatom's_Bader_charge_e": 0.76, "adatom's_Hirshfeld_moment_muB": 4.22, "cell's_moment_muB": 4.27, "change_in_the_work_function_eV": 0.01, "atoms_around_the_adatom_A": "Cr 0.00 0.00 0.00; N -1.71 0.00 -1.31; N 0.86 1.48 -1.31; N 0.86 -1.48 -1.31; H -2.23 -0.01 -0.42; H 1.12 1.93 -0.42; H 1.12 -1.93 -0.42; Ta 0.00 0.00 -2.65; H -1.69 2.93 -0.38; H -1.69 -2.94 -0.38; H 3.40 0.00 -0.38; N -1.69 2.94 -1.40; N -1.69 -2.94 -1.40; N 3.40 0.00 -1.40; Ta -2.52 1.47 -2.65; Ta -0.01 2.92 -2.65; Ta -2.52 -1.48 -2.65; Ta 2.54 1.45 -2.65; Ta -0.01 -2.93 -2.65; Ta 2.54 -1.46 -2.65"}, "structure with a surface bond to H opened": {"found": "Apart from the search, by a relaxation that began with the atom inside such a bond. Here one N–H bond has gone from 1.02 to 3.04 Å, with that H 1.66 Å from the adatom. Any other method relaxed this structure.", "nearest_neighbours_A": "1 H at 1.66, 1 N at 1.75, 2 N at 1.90, 2 H at 2.43, 2 Ta at 2.69, 1 Ta at 2.79", "height_over_the_clean_slab's_outermost_atom_A": -0.15, "most_displaced_atom_of_the_slab": "H, by 2.34 Å, with its neighbours 1 Cr at 1.66 Å", "adatom's_Hirshfeld_moment_muB": 1.35, "atoms_around_the_adatom_A": "Cr 0.00 0.00 0.00; H -0.26 0.01 1.64; N 1.55 0.00 -0.81; N -0.97 1.46 -0.73; N -0.97 -1.46 -0.73; H -1.29 2.06 0.05; H -1.29 -2.07 0.05; Ta 0.71 1.50 -2.12; Ta 0.71 -1.50 -2.12; Ta -1.86 0.00 -2.08; H 1.54 2.92 0.15; H 1.54 -2.92 0.15; N 1.55 2.96 -0.87; N 1.55 -2.96 -0.87; H -3.54 0.00 0.18; N -3.55 0.00 -0.85; Ta 3.22 0.00 -2.09; N 1.53 0.00 -3.59; N -1.00 1.46 -3.58; N -1.00 -1.46 -3.58; Ta -1.85 2.94 -2.12; Ta -1.85 -2.94 -2.12"}}, "clean_surface": {"work_function_eV": {"rev-vdW-DF2": 3.18, "r²SCAN+rVV10": 2.89, "RPBE": 2.87}, "top_layer's_d_band_centre_from_the_Fermi_level_eV": {"rev-vdW-DF2": {"Ta": 2.07}}, "largest_Hirshfeld_moment_of_an_atom_muB": {"rev-vdW-DF2": 0.0, "r²SCAN+rVV10": 0.32, "RPBE": 0.0}}, "free_atom": {"moment_muB": {"rev-vdW-DF2": 6.0, "r²SCAN+rVV10": 6.0, "RPBE": 6.0}}, "notes_on_the_results": {"doubts": ["The search's lowest site opens no bond of the surface's caps. A separate start, with the atom inside one of the surface's bonds to H, ended with one N–H bond open, 0.65 eV lower in rev-vdW-DF2. So any barriers are those of a metastable adatom, and the barrier to that reaction wasn't calculated.", "At the saddle of the hop the curvature along the estimated path is +0.25 eV/Å² in RPBE, so it may be a shallow dip beside a slightly higher saddle.", "For the saddle of the hop and clean slab, the program warned in r²SCAN+rVV10 that a lower magnetic order may exist.", "The clean slab is magnetic in r²SCAN+rVV10 (up to 0.32 μB on an atom), but not in rev-vdW-DF2 and RPBE. That magnetism may be an error of the functional, which its values then carry."]}, "run_times": ["r²SCAN+rVV10 relaxation of a clean slab (108 atoms): 7,607 s on 16 vCPUs (AMD EPYC).", "rev-vdW-DF2 relaxation of a clean slab, 2 runs (108 atoms): 105 to 492 s each on 16 vCPUs (AMD EPYC).", "search for sites and paths on the learned potential PET-OMat-S v1.0.0 (109 atoms): 100 s on 8 vCPUs (AMD EPYC).", "rev-vdW-DF2 single points that steer the search in the DFT code, 4 runs (109 atoms): 192 to 413 s each on 16 vCPUs (Intel Xeon).", "search for sites and paths on the learned potential PET-OMat-S v1.0.0, corrected to the DFT points so far, 4 runs (109 atoms): 121 to 223 s each on 8 vCPUs (AMD EPYC, Intel Xeon).", "rev-vdW-DF2 points that settle a minimum, and its search for lower states, in the DFT code, 2 runs (109 atoms): 677 to 1,702 s each on 16 vCPUs (Intel Xeon).", "rev-vdW-DF2 points that settle a saddle, and its search for lower states, in the DFT code, 2 runs (109 atoms): 1,137 to 2,314 s each on 16 vCPUs (Intel Xeon).", "search for sites between the caps, on the learned potential PET-OMat-S v1.0.0 (109 atoms): 68 s on 16 vCPUs (AMD EPYC).", "search for sites between the caps, on the learned potential PET-MAD-S v1.6.0 (109 atoms): 130 s on 16 vCPUs (AMD EPYC).", "rev-vdW-DF2 single point of a clean slab, with the search for lower states, in the DFT code (108 atoms): 520 s on 16 vCPUs (AMD EPYC).", "rev-vdW-DF2 states of a free atom in the DFT code (1 atoms): 26 s on 8 vCPUs (AMD EPYC).", "rev-vdW-DF2 points that settle a minimum, and its search for lower states, in the DFT code, 2 runs (109 atoms): 69 to 75 s each on one H100.", "r²SCAN+rVV10 points that settle a minimum, and its search for lower states, in the DFT code (109 atoms): 126 s on one H100.", "RPBE relaxation of a clean slab, 2 runs (108 atoms): 105 to 1,161 s each on 16 vCPUs (AMD EPYC).", "RPBE points that settle a minimum, and its search for lower states, in the DFT code (109 atoms): 62 s on one H100.", "r²SCAN+rVV10 single point of a clean slab, with the search for lower states, in the DFT code (108 atoms): 3,255 s on 16 vCPUs (AMD EPYC).", "r²SCAN+rVV10 states of a free atom in the DFT code (1 atoms): 31 s on 8 vCPUs (AMD EPYC).", "r²SCAN+rVV10 points that settle a minimum, and its search for lower states, in the DFT code (109 atoms): 1,376 s on 32 vCPUs (AMD EPYC).", "r²SCAN+rVV10 points that settle a saddle, and its search for lower states, in the DFT code (109 atoms): 2,551 s on 32 vCPUs (AMD EPYC).", "RPBE single point of a clean slab, with the search for lower states, in the DFT code (108 atoms): 1,010 s on 16 vCPUs (AMD EPYC).", "RPBE states of a free atom in the DFT code (1 atoms): 25 s on 8 vCPUs (AMD EPYC 9755).", "RPBE points that settle a minimum, and its search for lower states, in the DFT code (109 atoms): 2,149 s on 16 vCPUs (Intel Xeon).", "RPBE points that settle a saddle, and its search for lower states, in the DFT code (109 atoms): 4,445 s on 16 vCPUs (Intel Xeon)."]}